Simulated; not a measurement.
{"series": "desorption of a radical, as the face changes (reaction: C₂H₅* → C₂H₅(g); crystal: AlN; cover of the other sites: H; other atom's group: H)", "what_changes": "the face", "about": "These values are gathered from the members' own records, and the series may have further members that aren't given here. A pair of members is compared in the methods that have both. The methods disagree on it if two put it in opposite orders, each by more than any stated margin, and it's otherwise too close to tell if one is within that margin. Signs are counted likewise. A percentage is null where the mean size is within the margin. Agreement between methods doesn't show that they're right.", "quantities": [{"quantity": "the desorption energy, in eV", "methods_and_checks": ["Plane-wave PAW DFT on slabs in the DFT code, with no zero-point terms. A learned potential proposed the structures, r²SCAN+rVV10 converged them, and any other method is a single point on those. Too few measurements were found to check this sort of step. Against the measured barrier to methyl's desorption from GaAs(001), whose face and coverage needn't be ours, r²SCAN+rVV10 was 0.37 eV too low (19% of its size). On the same structures the error was 0.26 eV (13%) in HSE06-D3(BJ), 0.36 eV (18%) in rev-vdW-DF2, 0.74 eV (38%) in RPBE. RPBE has no dispersion term, so can put a state that dispersion binds, as it does a large adsorbed molecule, far too high. The methods' agreement is therefore also counted without it."], "members": [{"member": "(000-1), at a surface N atom, with one top atom in four uncovered", "r²SCAN+rVV10": 3.49, "HSE06-D3(BJ)": 3.84, "rev-vdW-DF2": 3.65, "RPBE": 2.85}, {"member": "(0001), at a surface Al atom, with one top atom in four uncovered", "r²SCAN+rVV10": 3.68, "HSE06-D3(BJ)": 3.93, "rev-vdW-DF2": 3.68, "RPBE": 2.84, "ωB97M-V": 4.2}, {"member": "(0001)-2×2 with N adatoms, at a surface N adatom", "r²SCAN+rVV10": 3.86, "HSE06-D3(BJ)": 4.2, "rev-vdW-DF2": 4.09, "RPBE": 3.46, "ωB97M-V": 4.32}], "agreement": {"margin": 0.03, "all methods but RPBE": {"on_each_member's_sign": {"agree": 3, "disagree": 0}, "on_each_pair's_order": {"agree": 2, "disagree": 0, "too_close_to_tell": 1}}, "all methods": {"on_each_member's_sign": {"agree": 3, "disagree": 0}, "on_each_pair's_order": {"agree": 2, "disagree": 0, "too_close_to_tell": 1}}, "HSE06-D3(BJ) against r²SCAN+rVV10": {"on_each_member's_sign": {"agree": 3, "disagree": 0}, "on_each_pair's_order": {"agree": 3, "disagree": 0}, "mean_difference": 0.313, "mean_absolute_difference_as_percent_of_the_mean_size": 8.5, "mean_absolute_difference_in_changes_between_members_as_percent_of_their_mean_size": 27.0}, "rev-vdW-DF2 against r²SCAN+rVV10": {"on_each_member's_sign": {"agree": 3, "disagree": 0}, "on_each_pair's_order": {"agree": 2, "disagree": 0, "too_close_to_tell": 1}, "mean_difference": 0.13, "mean_absolute_difference_as_percent_of_the_mean_size": 3.5, "mean_absolute_difference_in_changes_between_members_as_percent_of_their_mean_size": 62.2}, "ωB97M-V against r²SCAN+rVV10": {"on_each_member's_sign": {"agree": 2, "disagree": 0}, "on_each_pair's_order": {"agree": 1, "disagree": 0}, "mean_difference": 0.49, "mean_absolute_difference_as_percent_of_the_mean_size": 13.0, "mean_absolute_difference_in_changes_between_members_as_percent_of_their_mean_size": 33.3}, "RPBE against r²SCAN+rVV10": {"on_each_member's_sign": {"agree": 3, "disagree": 0}, "on_each_pair's_order": {"agree": 2, "disagree": 0, "too_close_to_tell": 1}, "mean_difference": -0.627, "mean_absolute_difference_as_percent_of_the_mean_size": 17.0, "mean_absolute_difference_in_changes_between_members_as_percent_of_their_mean_size": 118.9}}}]}